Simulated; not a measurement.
{"formula": "SnTeSe3", "space_group": "P6_3mc", "property": "Bader charges", "method": {"name": "r²SCAN+rVV10, with Bader's analysis of the density", "program": "our DFT code", "known_error": "In our tests on over 100 crystals, our DFT code's and VASP's mean charges of an element differed by 0.01 e in the median, and by about 0.3 e at most, in perchlorates, where our DFT code's match a calculation with all the electrons."}, "notes": ["Sites are numbered by element in the order of the structure's list, and are given only where an element's atoms differ by 0.05 e or more.", "A Bader charge is not an oxidation state: in a salt it's usually smaller, and in an alloy it also counts how the atoms share the space.", "Our own script averages the atoms' charges, and gives any maximum of the density on a bond between two like atoms of a non-metal or metalloid to those atoms.", "Electrons between the atoms, as in an electride, count as an atom's unless the density has a maximum there.", "The values leave out spin–orbit coupling."], "caution": "The crystal's structure or ground state is in some doubt; see the notes after the results.", "structure": {"cell": {"a": 4.018, "c": 19.672}, "sites": [["Sn", "2b", "1/3", "2/3", 0], ["Te", "2a", 0, 0, 0.2012], ["Se", "2a", 0, 0, 0.4247], ["Se", "2b", "1/3", "2/3", 0.2832], ["Se", "2b", "1/3", "2/3", 0.6154]], "relaxed_in": "r²SCAN+rVV10", "starting_structure": "a calculated one from the Alexandria database"}, "values": {"mean_charges_e": {"Sn": 0.89, "Te": 0.8, "Se": -0.56}, "charges_of_unlike_sites_e": {"Se1": -0.73, "Se2": -0.4, "Se3": -0.56}, "mean_basin_volumes_Å3": {"Sn": 23.7, "Te": 23.3, "Se": 30.2}}, "ground_state": {"method": "r²SCAN+rVV10", "program": "our DFT code", "energy_above_hull_meV_per_atom": 102, "magnetic_order": "none"}, "notes_on_the_results": {"notes": ["The remaining notes are on the crystal's structure and ground state.", "The ground state's bands, in r²SCAN+rVV10, touch or overlap only slightly, and that functional can close a real gap."]}, "run_times": {"this_property": ["Our DFT code, r²SCAN+rVV10 single point with Bader charges (10 atoms, 162 k-points): 34 s on 4 vCPUs (AMD EPYC)."]}}